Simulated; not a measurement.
{"formula": "Sc2Cu3Au", "space_group": "P4mm", "property": "orbital make-up of the electronic states", "method": {"name": "r²SCAN, with Löwdin's projections of the states", "program": "our DFT code", "known_error": "In our tests on 61 crystals, our DFT code and VASP agreed within 0.05 eV on a centre and 1 point on a share nine times in ten, but another choice of orbitals often changes a share by 10 to 60% of itself, and typically moves a centre by 0.1 eV, or by 0.3 for an early metal's d and 0.7 for a metal's p."}, "notes": ["Our DFT code projects the states on free atoms' orbitals, made orthogonal by Löwdin's method, and our own script averages over energy, so counts and shares are approximate.", "A shell's centre is the mean energy of the middle 80% of its filled states, over all its element's atoms, and its marks are the means around their 10% and 90% points. Its count includes its share of the bonds, so a formally empty shell has one too.", "Energies are from the Fermi level, and states are counted down to −12 eV, or −17 for Sc 3d. A shell may have gaps between its marks, so its centre is a mean and needn't be a level. Weight in a distant band can pull a mark far out, and the centre too.", "Densities of states are of both spins, and are converged to about 5%, except beside narrow peaks and in dips. Those at the Fermi level are averaged over about 0.1 eV, so beside a steep edge they take in its tail.", "The d shell of Sc is wide enough to take in part of the neighbours' states, so its weight in the filled states and at the Fermi level can be too high.", "These states are calculated without spin–orbit coupling, which would split Au 5d."], "caution": "Some of these results are doubtful; see the notes after them.", "structure": {"cell": {"a": 3.356, "c": 8.397}, "sites": [["Sc", "1a", 0, 0, 0], ["Sc", "1b", 0.5, 0.5, 0.4864], ["Cu", "1a", 0, 0, 0.3206], ["Cu", "1a", 0, 0, 0.6504], ["Cu", "1b", 0.5, 0.5, 0.1709], ["Au", "1b", 0.5, 0.5, 0.8236]], "relaxed_in": "r²SCAN", "starting_structure": "a calculated one from the Open Quantum Materials Database"}, "values": {"filled_shells": {"Sc 3d": {"electrons_per_atom": 2.0, "centre_eV": -2.22, "lower_mark_eV": -5.3, "upper_mark_eV": -0.4}, "Cu 3d": {"electrons_per_atom": 9.7, "centre_eV": -3.15, "lower_mark_eV": -4.1, "upper_mark_eV": -2.5}, "Au 5d": {"electrons_per_atom": 9.6, "centre_eV": -5.24, "lower_mark_eV": -6.1, "upper_mark_eV": -3.4}}, "states_at_the_fermi_level_per_eV_per_atom": 0.34, "mean_states_per_eV_per_atom_in_ranges_from_the_fermi_level": {"−1.5 to 0 eV": 0.41, "−0.3 to 0 eV": 0.35, "0 to 0.3 eV": 0.34, "0 to 1.5 eV": 0.39}, "shares_at_the_fermi_level_percent": {"Sc 3d": 49, "Cu 3d": 5, "Au 5d": 2, "the rest": 44}, "states_at_the_fermi_level_per_eV_per_atom_of_its_element": {"Sc 3d": 0.49, "Cu 3d": 0.036, "Au 5d": 0.036}}, "ground_state": {"method": "r²SCAN", "program": "our DFT code", "energy_above_hull_meV_per_atom": 30, "magnetic_order": "none"}, "notes_on_the_results": {"notes": ["Within 1.5 eV of the Fermi level the density of states, per eV and atom and averaged over about 0.1 eV, is highest (0.72) at the upper end of that range. Within 1.5 eV of the Fermi level it is lowest (0.20) at +0.65 eV.", "The rest of the states lies in shells that aren't named, such as most elements' outer s, or in no orbital, as between the atoms. At the Fermi level it is so large that the named shells are a poor description. Most metals' empty p shells aren't projected on, so their neighbours' counts and shares take in part of that weight."]}, "run_times": {"this_property": ["Our DFT code, r²SCAN single point with density of states (6 atoms, 605 k-points, 3,200-point k-mesh for the density of states): 69 s on 4 vCPUs (AMD EPYC)."]}}